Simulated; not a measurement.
{"series": "Permittivity and gap: perovskite ATiO₃ with 1 Y for Ti and 1 Nb for Ti in 8 formula units, in the lowest arrangement found, stress-free", "what_changes": "A", "about": "These values are gathered from the members' own records, and the series may have further members that aren't given here. A pair of members is compared in the methods that have both. The methods disagree on it if two put it in opposite orders, each by more than any stated margin, and it's otherwise too close to tell if one is within that margin. Signs are counted likewise. A percentage is null where the mean size is within the margin. Agreement between methods doesn't show that they're right.", "quantities": [{"quantity": "1000 over the mean static permittivity", "methods_and_checks": [{"for": ["Ba"], "about": "DFT in VASP at 0 K, in small ordered cells, from structures that the learned potential PET-MAD proposed. Each functional has its own relaxations. A ferroelectric cell's permittivity is that of one frozen domain. So a dopant or strain that makes it more polar can lower it here, and yet raise it at room temperature, by bringing the Curie point nearer. No such permittivity has a check against measurements. Of the checks against measurements that bear on such cells, r²SCAN+rVV10 passed 2 and missed 3, as the members' records say. It missed the check of changes with doping and alloying. A doped cell is one arrangement in one shape of cell, either of which can decide the sign of a change."}, {"for": ["Ca"], "about": "DFT in VASP at 0 K, in small ordered cells, from structures that the learned potential PET-MAD proposed. Each functional has its own relaxations. A ferroelectric cell's permittivity is that of one frozen domain. So a dopant or strain that makes it more polar can lower it here, and yet raise it at room temperature, by bringing the Curie point nearer. No such permittivity has a check against measurements. Of the checks against measurements that bear on such cells, r²SCAN+rVV10 passed 2 and missed 3, as the members' records say. It missed the check of changes with doping and alloying. A doped cell is one arrangement in one shape of cell, either of which can decide the sign of a change. Undoped CaTiO₃'s permittivity in r²SCAN+rVV10 is about 290 to 590 along its axes, against a measured 170 at room temperature (quoted by Železný and others)."}, {"for": ["Sr"], "about": "DFT in VASP at 0 K, in small ordered cells, from structures that the learned potential PET-MAD proposed. Each functional has its own relaxations. A ferroelectric cell's permittivity is that of one frozen domain. So a dopant or strain that makes it more polar can lower it here, and yet raise it at room temperature, by bringing the Curie point nearer. No such permittivity has a check against measurements. Of the checks against measurements that bear on such cells, r²SCAN+rVV10 passed 2 and missed 3, as the members' records say. It missed the check of changes with doping and alloying. A doped cell is one arrangement in one shape of cell, either of which can decide the sign of a change. Undoped SrTiO₃ is slightly ferroelectric here in r²SCAN+rVV10 and PBEsol, but not in the LDA, so a change that undoes this can raise its permittivity. The real crystal isn't polar even when cold, because of its ions' quantum motion, which is left out here."}], "members": [{"member": "Ba", "note": "As the cell repeats, its added Nb and Y atoms form endless rows of sites under 4 Å apart. By formal charges, its ions' shifts give a polarisation in µC/cm² of 25.1 in r²SCAN+rVV10, 25.8 in PBEsol and 23.3 in the LDA. Its own record lists a doubt.", "r²SCAN+rVV10": 27.0, "PBEsol": 24.0, "LDA": 18.1}, {"member": "Ca", "note": "As the cell repeats, its added Nb and Y atoms form endless rows of sites under 4 Å apart. By formal charges, its ions' shifts give a polarisation in µC/cm² of 6 in r²SCAN+rVV10, 6.4 in PBEsol and 4.5 in the LDA. Its own record lists a doubt.", "r²SCAN+rVV10": 7.1, "PBEsol": 7.4, "LDA": 7.0}, {"member": "Sr", "note": "As the cell repeats, its added Nb and Y atoms form endless rows of sites under 4 Å apart. By formal charges, its ions' shifts give a polarisation in µC/cm² of 22.4 in r²SCAN+rVV10, 24.9 in PBEsol and 21.5 in the LDA. Its own record lists a doubt.", "r²SCAN+rVV10": 17.2, "PBEsol": 18.8, "LDA": 15.7}], "agreement": {"margin": 0.4, "all methods": {"on_each_member's_sign": {"agree": 3, "disagree": 0}, "on_each_pair's_order": {"agree": 3, "disagree": 0}}, "PBEsol against r²SCAN+rVV10": {"on_each_member's_sign": {"agree": 3, "disagree": 0}, "on_each_pair's_order": {"agree": 3, "disagree": 0}, "mean_difference": -0.367, "mean_absolute_difference_as_percent_of_the_mean_size": 9.6, "mean_absolute_difference_in_changes_between_members_as_percent_of_their_mean_size": 23.1}, "LDA against r²SCAN+rVV10": {"on_each_member's_sign": {"agree": 3, "disagree": 0}, "on_each_pair's_order": {"agree": 3, "disagree": 0}, "mean_difference": -3.5, "mean_absolute_difference_as_percent_of_the_mean_size": 20.5, "mean_absolute_difference_in_changes_between_members_as_percent_of_their_mean_size": 44.2}}}, {"quantity": "the permittivity between fields of ±1 MV/cm along the most polarisable axis", "methods_and_checks": ["DFT in VASP at 0 K, in small ordered cells, from structures that the learned potential PET-MAD proposed. Each functional has its own relaxations. Of the checks against measurements that bear on such cells, r²SCAN+rVV10 passed none and missed 1, as the members' records say. A doped cell is one arrangement in one shape of cell, either of which can decide the sign of a change."], "members": [{"member": "Ba", "note": "As the cell repeats, its added Nb and Y atoms form endless rows of sites under 4 Å apart. The field switches it in every functional. Its own record lists a doubt.", "r²SCAN+rVV10": 97.8, "PBEsol": 103.0, "LDA": 165.0}, {"member": "Ca", "note": "As the cell repeats, its added Nb and Y atoms form endless rows of sites under 4 Å apart. The field switches it in r²SCAN+rVV10 and PBEsol. Its own record lists a doubt.", "r²SCAN+rVV10": 163.0, "PBEsol": 167.0, "LDA": 128.0}, {"member": "Sr", "note": "As the cell repeats, its added Nb and Y atoms form endless rows of sites under 4 Å apart. Its own record lists a doubt.", "r²SCAN+rVV10": 150.0, "PBEsol": 95.1, "LDA": 130.0}], "agreement": {"margin": 3.8, "all methods": {"on_each_member's_sign": {"agree": 3, "disagree": 0}, "on_each_pair's_order": {"agree": 0, "disagree": 2, "too_close_to_tell": 1}}, "PBEsol against r²SCAN+rVV10": {"on_each_member's_sign": {"agree": 3, "disagree": 0}, "on_each_pair's_order": {"agree": 2, "disagree": 1}, "mean_difference": -15.2, "mean_absolute_difference_as_percent_of_the_mean_size": 15.6, "mean_absolute_difference_in_changes_between_members_as_percent_of_their_mean_size": 92.2}, "LDA against r²SCAN+rVV10": {"on_each_member's_sign": {"agree": 3, "disagree": 0}, "on_each_pair's_order": {"agree": 0, "disagree": 2, "too_close_to_tell": 1}, "mean_difference": 4.07, "mean_absolute_difference_as_percent_of_the_mean_size": 29.7, "mean_absolute_difference_in_changes_between_members_as_percent_of_their_mean_size": 156.7}}}, {"quantity": "the gap, in eV", "methods_and_checks": ["DFT in VASP at 0 K, in small ordered cells, from structures that the learned potential PET-MAD proposed. Each functional has its own relaxations, but for the hybrids and any G₀W₀, which are on the r²SCAN+rVV10 structures. Of the checks against measurements that bear on such cells, HSE06 passed 1 and missed none, as the members' records say. A doped cell is one arrangement in one shape of cell, either of which can decide the sign of a change."], "members": [{"member": "Ba", "note": "As the cell repeats, its added Nb and Y atoms form endless rows of sites under 4 Å apart. Its own record lists a doubt.", "r²SCAN+rVV10": 2.56, "PBEsol": 2.15, "LDA": 1.97, "HSE06": 3.66, "dielectric-dependent hybrid": 3.83}, {"member": "Ca", "note": "As the cell repeats, its added Nb and Y atoms form endless rows of sites under 4 Å apart. Its own record lists a doubt.", "r²SCAN+rVV10": 2.77, "PBEsol": 2.38, "LDA": 2.28, "HSE06": 3.92, "dielectric-dependent hybrid": 4.01}, {"member": "Sr", "note": "As the cell repeats, its added Nb and Y atoms form endless rows of sites under 4 Å apart. Its own record lists a doubt.", "r²SCAN+rVV10": 2.55, "PBEsol": 2.22, "LDA": 2.09, "HSE06": 3.66, "dielectric-dependent hybrid": 3.82}], "agreement": {"margin": 0.02, "all methods": {"on_each_member's_sign": {"agree": 3, "disagree": 0}, "on_each_pair's_order": {"agree": 2, "disagree": 0, "too_close_to_tell": 1}}, "PBEsol against r²SCAN+rVV10": {"on_each_member's_sign": {"agree": 3, "disagree": 0}, "on_each_pair's_order": {"agree": 2, "disagree": 0, "too_close_to_tell": 1}, "mean_difference": -0.377, "mean_absolute_difference_as_percent_of_the_mean_size": 14.3, "mean_absolute_difference_in_changes_between_members_as_percent_of_their_mean_size": 36.4}, "LDA against r²SCAN+rVV10": {"on_each_member's_sign": {"agree": 3, "disagree": 0}, "on_each_pair's_order": {"agree": 2, "disagree": 0, "too_close_to_tell": 1}, "mean_difference": -0.513, "mean_absolute_difference_as_percent_of_the_mean_size": 19.5, "mean_absolute_difference_in_changes_between_members_as_percent_of_their_mean_size": 59.1}, "HSE06 against r²SCAN+rVV10": {"on_each_member's_sign": {"agree": 3, "disagree": 0}, "on_each_pair's_order": {"agree": 2, "disagree": 0, "too_close_to_tell": 1}, "mean_difference": 1.12, "mean_absolute_difference_as_percent_of_the_mean_size": 42.6, "mean_absolute_difference_in_changes_between_members_as_percent_of_their_mean_size": 22.7}, "dielectric-dependent hybrid against r²SCAN+rVV10": {"on_each_member's_sign": {"agree": 3, "disagree": 0}, "on_each_pair's_order": {"agree": 2, "disagree": 0, "too_close_to_tell": 1}, "mean_difference": 1.26, "mean_absolute_difference_as_percent_of_the_mean_size": 48.0, "mean_absolute_difference_in_changes_between_members_as_percent_of_their_mean_size": 13.6}}}]}